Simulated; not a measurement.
{"formula": "CrNi9Zn2", "space_group": "P4/mmm", "property": "relaxed structure and formation energy", "method": {"name": "r²SCAN", "program": "dft", "known_error": "On magnetic metals in our tests, it missed measured formation enthalpies by 0.08 eV per atom and volumes by 2% on average. Its competing phases and elements may have used any of our builds. Put on one zero, their energies agreed within 0.13 meV per atom in nine of ten, but about one magnetic run in fifty ended in another state."}, "notes": ["A learned potential took the relaxation's first steps, and DFT finished it. No distortion of lower symmetry was looked for, except any that an order of spins or orbitals brings, so the crystal may be unstable against one.", "The hull is built from a list of measured and predicted phases of these elements, in the same method. Most of those were relaxed by a learned potential and then loosely by DFT, which in a few left the potential's cell as it was.", "In our tests the cohesive energies of 22 transition metals missed by 0.4 eV per atom on average, and a compound carries its elements' errors in proportion.", "The states at the Fermi level are averaged over about 0.1 eV.", "A label such as Ni1 counts that element's sites, in the structure's order.", "The formation energy is relative to antiferromagnetic bcc Cr, ferromagnetic fcc Ni and hcp Zn.", "Our list of phases has no other structure of this formula, so none was compared.", "r²SCAN puts the magnetic metals Cr, Fe and Co too low in energy beside many of their compounds, so one that has been made can seem unstable, most of all where that element is among its competing phases. In our tests, the formation energies of CoSb, Co₂P, Zr₂Co, HfCo₂, FeGe, FeSi and Cr₃Si lay about 0.1 to 0.2 eV per atom above measured ones, but those of Pt's alloys with Cr or Fe (CrPt₃, FePt, FePt₃ and Fe₃Pt) lay about as far below.", "r²SCAN can give a metal moments that are too large, or that the real one lacks, and can choose the wrong order."], "structure": {"cell": {"a": 3.523, "c": 10.604}, "sites": [["Cr", "1a", 0, 0, 0], ["Ni", "1c", 0.5, 0.5, 0], ["Ni", "2e", 0, 0.5, 0.5], ["Ni", "2h", 0.5, 0.5, 0.3327], ["Ni", "4i", 0, 0.5, 0.1648], ["Zn", "2g", 0, 0, 0.3341]], "relaxed_in": "r²SCAN", "before_relaxation": {"source": "a calculated one from the Alexandria database", "space_group": "P4/mmm", "cell": {"a": 3.554, "c": 10.695}, "sites": [["Cr", "1a", 0, 0, 0], ["Ni", "1c", 0.5, 0.5, 0], ["Ni", "2e", 0, 0.5, 0.5], ["Ni", "2h", 0.5, 0.5, 0.3311], ["Ni", "4i", 0, 0.5, 0.1597], ["Zn", "2g", 0, 0, 0.3324]]}}, "values": {"formation_energy_eV_per_atom": -0.079, "energy_above_hull_meV_per_atom": 6, "cohesive_energy_eV_per_atom": 4.1, "band_gap_eV": 0.0, "states_at_fermi_level_per_eV_per_atom": 0.7, "unenhanced_sommerfeld_coefficient_mJ_per_K2_per_mol_of_atoms": 1.66, "density_g_per_cm3": 8.97, "volume_Å3_per_atom": 10.97, "magnetic_order": "ferrimagnetic", "kind_of_order_is_decided_in_this_method": true, "net_moment_μB_per_formula_unit": 0.97, "dimensions_of_bonding": 3, "is_polar": false, "nearest_neighbours_Å": {"Cr–Ni": 2.48, "Ni–Ni": 2.48, "Ni–Zn": 2.49}, "neighbours": {"Cr": "12 Ni (8 at 2.48 and 4 at 2.49 Å) [cuboctahedron]", "Ni1": "8 Ni at 2.48 Å and 4 Cr at 2.49 Å [cuboctahedron]", "Ni2": "4 Zn at 2.49 Å and 8 Ni (4 at 2.49 and 4 at 2.50 Å) [cuboctahedron]", "Ni3": "4 Zn at 2.49 Å and 8 Ni at 2.50 Å [cuboctahedron]", "Ni4": "2 Cr at 2.48 Å, 8 Ni (2 at 2.48, 4 at 2.49 and 2 at 2.50 Å) and 2 Zn at 2.52 Å [cuboctahedron]", "Zn": "12 Ni (8 at 2.49 and 4 at 2.52 Å) [cuboctahedron]"}, "shortest_distances_of_other_pairs_Å": {"Zn–Zn": 3.52, "Cr–Cr": 3.52, "Cr–Zn": 3.54}, "lowest_mixture_of_other_formulas": [{"formula": "Ni", "share_of_atoms": 0.583}, {"formula": "NiZn", "space_group": "P4/mmm", "share_of_atoms": 0.333, "formation_energy_eV_per_atom": -0.254, "structure_is_from": "the Materials Project"}, {"formula": "Cr", "share_of_atoms": 0.083}], "energy_above_that_mixture_meV_per_atom": 6}, "notes_on_the_results": {"notes": ["The relaxed crystal is itself among the listed phases, one from Alexandria."]}, "run_times": {"relaxation_and_ground_state": ["The learned potential PET-OMat, first guess at the structure, which DFT may not use (12 atoms): 9 s on 4 vCPUs (AMD EPYC).", "r²SCAN single point, 6 runs (12 atoms): from 17 s (100 k-points, spin-polarised) to 26 s (256 k-points, spin-polarised, light settings) on 4 vCPUs (AMD EPYC), summing to 2.1 min.", "r²SCAN single point, 12 runs (spin-polarised): from 16 s (24 atoms, 100 k-points, light settings) to 88 s (48 atoms, 64 k-points, light settings) on 16 vCPUs (AMD EPYC), summing to 5.8 min.", "r²SCAN relaxation, 3 runs (spin-polarised, 5 steps): from 17 s (12 atoms, 288 k-points) to 31 s (24 atoms, 144 k-points) on 16 vCPUs (AMD EPYC), summing to 69 s.", "r²SCAN single point with band energies (12 atoms, 726 k-points, bands at 164 k-points, spin-polarised): 27 s on 16 vCPUs (AMD EPYC).", "Together these used 2.1 vCPU-hours."]}}